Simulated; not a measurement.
{"fragment": "NH3", "formula": "H3N", "covered_by": "acac*, 3 in the cell, or 1.9 a nm²", "abbreviations": {"acac": "acetylacetonate, C5H7O2"}, "face": "Ru(0001)", "about": "Part of a network of reactions for the thermal atomic layer deposition of Ru on itself. The slab was cut from the crystal at rev-vdW-DF2's lattice (a = 2.711, c = 4.276 Å), and is 6.4 Å thick, with its lowest 50% of atoms held. In rev-vdW-DF2's tests of this slab with Cl, CO and an adatom, a finer k-mesh than the energies' moved an energy of adsorption by up to 0.01 eV (0.5%), a wider cell (where the site was the same) by 0.01 eV (0.6%), and more held layers by 0.07 eV (3.3%), where the percentages are of those energies' mean size.", "method": "Plane-wave PAW DFT in our DFT code. rev-vdW-DF2 made the structures and vibrations, from starts that learned potentials proposed, and r²SCAN+rVV10, optB88-vdW and RPBE are single points on those structures. optB88-vdW is close kin to rev-vdW-DF2, so their agreement shows little. RPBE has no dispersion, so it binds large fragments too weakly, to the slab and to each other. A star marks what is adsorbed. Energies are electronic, with no zero-point energy unless they say so. PET-MAD ran with D3 dispersion. The slab is Ru100, with its lowest 50 atoms held, in a cell of 1.59 nm² by 25 Å, with a dipole correction. Its k-mesh is 2×2 shifted for structures and 3×3 shifted for energies, which are extrapolated from a Gaussian smearing of 0.2 eV. Each energy had a search for lower electronic states. rev-vdW-DF2's also tested for a magnet, and the other methods have spin only where it found one. In a bond or a structure the slab's atoms are marked (s) and the layer's (l), and z is from the slab's highest atom under the layer alone. Atoms count as bonded within 1.22 times the sum of their covalent radii plus 0.1 Å, and hollows of different stacking aren't told apart. Wavenumbers are with the slab held still, so by the reduced mass the stretch of a bond to one of its atoms is too low, by up to about half where that atom is much the lighter. The layer is held still too, so the stretch of a heavy atom's bond to one of its light atoms can be several times too low. The layer's copies are spectators, and whatever the equation names is added to them. Every structure has that same count, which stay whole on the slab but are arranged anew, and its energy is taken against the layer alone, as its own search arranged it, which needn't be the lowest way. What is added can squeeze the spectators into the rest of a small cell, which can cost more than on a wide face at this coverage. Only a metal atom that is added, bare or in a complex, may bond to spectators, and not if one of its ligands is their like. Any other bond to one counts as another species, and so as another step. Whether such a layer would form, or last at a process's temperature, isn't tested here.", "the_layer_alone_in_rev-vdW-DF2": {"copies_by_their_bonds": {"C to 1 Ru (×2); C to 2 Ru; O to 2 Ru (×2)": 3}}, "known_errors": ["Against 9 binding energies of H, O and small molecules on Ru, Rh and Ir, derived from measurements, the mean absolute error was 0.33 eV (29% of the mean size) in rev-vdW-DF2, 0.49 (43%) in r²SCAN+rVV10, 0.33 (29%) in optB88-vdW and 0.29 (25%) in RPBE. In rev-vdW-DF2, all of them were too strong. RPBE's error is mostly that of NH₃ and two alkanes, which it binds too weakly or not at all. In rev-vdW-DF2, 7 differences between them of over 0.2 eV (0.61 on average) were 25% off, and 100% had the right sign. So rev-vdW-DF2 missed our pass mark (0.2 eV and 25%, with differences under 50% off and 85% right in sign). Trends between faces are barely tested. No measured case had a halogen, a precursor or a large ligand, or was on Mo or a compound.", "That check is of clean faces. Among spectators only two values were checked, water's binding among O on Ru and CO's barrier to burning among O on Rh (with 0.44 of a layer, against the measured 0.5), and the mean absolute error was 0.18 eV (20% of the mean size) in rev-vdW-DF2, 0.33 (37%) in r²SCAN+rVV10, 0.18 (21%) in optB88-vdW and 0.27 (30%) in RPBE. These are too few for a pass.", "A lower arrangement may exist. A fragment that is no step's reactant has seldom had such a start.", "Of 161 random states and tops on covered faces, a search twice as long from another seed found one lower by over 0.1 eV for 29 (18%), by 1.12 eV at most, and only a higher one for 25. It found one for 1 of the 2 that had none.", "In 14 random cases with no spin in the narrower cells, VASP's r²SCAN+rVV10 gave the saddles' heights over their two ends within 0.008 eV of this program's on average (1.0% of their mean size), and 0.04 eV at worst."], "search": "The learned potential PET-MAD relaxed 56 starts, and then 32 changes to the lowest. Another learned potential relaxed the lowest again. DFT relaxed 3 of the proposed structures.", "reaction": "NH3(g) → NH3*", "its_energy_eV": {"covered": {"rev-vdW-DF2": -1.61, "r²SCAN+rVV10": -1.72, "optB88-vdW": -1.6, "RPBE": -0.75, "range": "0.97 eV, 68% of their mean size (0.12 eV without RPBE)", "signs": "agree"}, "clean": {"rev-vdW-DF2": -1.19, "r²SCAN+rVV10": -1.3, "optB88-vdW": -1.17, "RPBE": -0.64}}, "rise_from_the_clean_face_eV": {"rev-vdW-DF2": -0.43, "r²SCAN+rVV10": -0.42, "optB88-vdW": -0.44, "RPBE": -0.1, "range": "0.34 eV, 98% of their mean size (0.02 eV without RPBE)", "signs": "agree"}, "in_rev-vdW-DF2": {"bonded": "N to 1 Ru", "bonded_on_the_clean_face": "N to 1 Ru", "bonds_to_the_slab_Å": {"N1–Ru(s)": [2.15]}, "own_bonds_Å": {"N1–H2": 1.03, "N1–H3": 1.03, "N1–H4": 1.03}, "bader_charge_e": 0.21, "bader_charges_e": {"N1": -1.08, "H2": 0.43, "H3": 0.43, "H4": 0.43}, "work_function_eV": {"the_layer_alone": 4.08, "with_it": 3.89}, "wavenumbers_cm-1": "274 278 280 390 802 803 1207 1577 1578 3208 3306 3308", "to_the_nearest_spectators_Å": ["H2–O(l) 1.82", "H4–O(l) 1.82", "H3–O(l) 1.82"], "structure_Å": "N1 0.00 0.00 2.04; H2 -0.02 0.98 2.37; H3 -0.83 -0.51 2.37; H4 0.86 -0.47 2.38; Ru(s) 0.00 0.00 -0.11; O(l) -0.02 2.64 1.64; O(l) 2.30 -1.30 1.64; O(l) -2.27 -1.35 1.64"}, "notes": ["Some of the clean face's values are from a cell of another width."], "run_times": ["a search for a fragment's layers with the learned potential PET-MAD (226 atoms): 8,138 s on 16 vCPUs (AMD EPYC).", "anneals by molecular dynamics, and relaxations with a learned potential, and not DFT (142 atoms): 126 s on one shared H100.", "relaxations with a learned potential, and not DFT, 2 runs (142 to 146 atoms): 2 s each on one shared H100.", "rev-vdW-DF2 relaxation of a slab in our DFT code, 7 runs (142 to 146 atoms): 191 to 587 s each on 16 vCPUs (AMD EPYC, Intel Xeon).", "rev-vdW-DF2 single point on a slab in our DFT code, with a search for lower electronic states, 4 runs (142 to 146 atoms): 81 to 1,397 s each on 16 vCPUs (AMD EPYC, Intel Xeon).", "a search for a fragment's poses with the learned potential PET-MAD (104 atoms): 155 s on 16 vCPUs (Intel Xeon).", "a search for a fragment's poses among spectators with the learned potential PET-MAD (146 atoms): 391 s on 16 vCPUs (Intel Xeon).", "r²SCAN+rVV10 single point on a slab in our DFT code, with a search for lower electronic states, 2 runs (142 to 146 atoms): 417 to 564 s each on 16 vCPUs (AMD EPYC, Intel Xeon).", "optB88-vdW single point on a slab in our DFT code, with a search for lower electronic states, 2 runs (142 to 146 atoms): 172 to 415 s each on 16 vCPUs (AMD EPYC, Intel Xeon).", "RPBE single point on a slab in our DFT code, with a search for lower electronic states, 2 runs (142 to 146 atoms): 133 to 202 s each on 16 vCPUs (AMD EPYC).", "rev-vdW-DF2 force constants of an adsorbate by finite differences in our DFT code (146 atoms): 1,436 s on 16 vCPUs (AMD EPYC)."]}